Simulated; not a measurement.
{"formula": "MgSiO3", "space_group": "Pnma", "property": "point defect", "of": {"defect": "Mg vacancy"}, "method": {"name": "r²SCAN supercell at one k-point, searched from several starting structures in PBEsol, corrected for its size, and set against HSE06's band edges", "program": "VASP 6.6.1, with our DFT code for the band edges and the permittivity, and pydefect 0.10.1 for the correction", "known_error": "This sort of defect wasn't checked systematically, but donors' levels deeper than 0.1 eV were 0.4 eV from measured ones on average, and anion vacancies' 0.6 eV, and localised holes were up to 0.8 eV too deep; formation energies were 0.5 eV off for Schottky and Frenkel pairs, nearly all in halides, and a like calculation of neutral oxygen vacancies was 0.8 eV off."}, "notes": ["Charges from +4 to −2 were calculated, in a supercell of 80 atoms whose images lie 9.5 Å apart. There, at one mean-value k-point, away from Γ, VASP relaxed 51 defect structures with PBEsol, and then, with r²SCAN, the best at each charge that the defect held. A relaxation stops, often at its first step in the second functional, once it is predicted to gain under 4 meV more in the first or 8 meV in the second, and that gain is counted. One that runs out of steps may have up to 50 meV left. The size correction (after Kumagai and Oba) uses a static permittivity of 13 to 24 by axis.", "The remaining notes are on the crystal's structure and ground state.", "The measured crystal that matches it was made under high pressure, and may be only metastable at normal pressure.", "A real form can lie above another if it is made at high pressure or temperature. DFT can also misrank two forms, as r²SCAN puts rutile above anatase, and hcp Co above bcc.", "The gap in r²SCAN is typically 20 to 30% too narrow, by our tests."], "caution": "Some of these results are doubtful; see the notes after them.", "structure": {"cell": {"a": 4.933, "b": 6.899, "c": 4.774}, "sites": [["Mg", "4c", 0.0576, 0.25, 0.4849], ["Si", "4a", 0, 0, 0], ["O", "4c", 0.466, 0.25, 0.6034], ["O", "8d", 0.2015, 0.5534, 0.6965]], "relaxed_in": "r²SCAN", "starting_structure": "a measured one from the Crystallography Open Database"}, "values": {"host_band_gap_eV": 7.93, "stable_charges": [3, 2, -1, -2], "further_charges_may_be_stable": true, "transition_levels": [{"charges": "+3/+2", "above_valence_band_eV": 0.47, "below_conduction_band_eV": 7.47}, {"charges": "+2/-1", "above_valence_band_eV": null, "below_conduction_band_eV": null}, {"charges": "-1/-2", "above_valence_band_eV": 2.14, "below_conduction_band_eV": 5.8, "kind": "hole localised at the defect"}], "formation_energy_with_fermi_level_at_valence_band_top_eV": {"+4": 1.2, "+3": 0.73, "+2": 1.2, "-1": 4.64, "-2": 6.78}, "formation_energy_with_fermi_level_in_mid_gap_eV": -1.16, "growth_for_these_energies": {"favours_the_defect": "most", "chemical_potentials_from_elements_at_0_K_eV": {"Mg": -5.14}, "in_equilibrium_with": ["the phases into which the crystal would decompose, in its place", "O₂ gas at 1000 K and 1 bar", "solid SiO₂ from the Materials Project", "solid Mg₂SiO₄ from the Materials Project"]}, "opposite_growth": {"chemical_potentials_from_elements_at_0_K_eV": {"Mg": -1.71}, "in_equilibrium_with": ["the phases into which the crystal would decompose, in its place", "elemental Si", "solid SiO₂ from the Materials Project", "solid Mg₂SiO₄ from the Materials Project"], "adds_to_formation_energy_eV": 3.43}, "unpaired_electrons": {"+3": 1, "+2": 0, "-1": 1, "-2": 0}, "capture_of_a_carrier": {"charge_before": -1, "captures": "electron", "zero_phonon_line_eV": 5.8, "relaxation_energy_eV": 1.53, "mean_phonon_energy_meV": 83, "huang_rhys_factor": 18.4, "classical_barrier_to_nonradiative_capture_eV": 2.96, "emission_peak_if_radiative_eV": 4.26, "emission_width_at_300_K_eV": 0.88}}, "ground_state": {"method": "r²SCAN", "program": "our DFT code", "energy_above_hull_meV_per_atom": 201, "magnetic_order": "none"}, "notes_on_the_results": {"notes": ["Aligned by the mean electrostatic potential, HSE06's valence-band top lies 0.93 eV below r²SCAN's, and its conduction-band bottom 0.14 eV above r²SCAN's, whose gap is 6.87 eV with the supercell's settings. Unless it is said below, a deep level stays put while those edges move, so its depth changes by that edge's shift.", "The level (+2/−1) isn't settled, since if the localised hole comes out too deep, it comes out too near the valence band. The crossing (+2/−2) doesn't depend on that, and lies 1.39 eV above the valence-band top. At the level (−1/−2) the hole is localised on a single O (one with 1 Mg and 2 Si neighbours). Its energy is taken from the orbital that it empties, in the distorted cell with that orbital filled, since r²SCAN would spread it out, and moves with the valence-band top from r²SCAN to HSE06.", "At a charge of −2, its 8 nearest O (at first 2.02 to 2.43 Å away) move about 0.05 Å outwards. At a charge of +2, one O atom nearby moves 2.2 Å, into the empty site, and then has 2 O at 1.47 Å. At a charge of +3, with one unpaired electron and 51% of the atoms' spin on one O, one O atom nearby moves 2.2 Å, into the empty site, and then has 2 O at 1.45 Å. At a charge of −1 the defect has the localised hole. 76% of its orbital is on one O, with 14% in all on two more O nearby. The first O's 2 bonds to Si, of 1.73 Å, lengthen by 0.13 Å, and its bond to Mg, of 2.06 Å, lengthens by 0.03 Å.", "At a charge of +4 it or the atoms near it can rearrange, but the best such structure that was found misses being stable by 0.47 eV where it comes nearest: one O atom nearby moves 2.2 Å, into the empty site, and then has 2 O at 1.45 Å, and 5 atoms have between them formed 3 O–O bonds of 1.45 to 1.52 Å.", "These energies put the crystal 194 meV per atom above its competing phases of other formulas, so it is taken as level with them, which narrows the chemical potentials' range or fixes them.", "At a charge of −1 the defect can capture an electron from the conduction-band bottom, which frees 5.80 eV. The atoms then move, by 1.4 amu^½ Å in mass-weighted distance, and give 1.53 eV to phonons, so the emission peaks at 4.26 eV. Of that relaxation, 0.51 eV is the correction for the cell's size, mostly for the ions' polarisation beyond it. The motion and its forces are only those within the cell. By the forces that set off that motion, the phonons' mean energy is 83 meV, and so the Huang–Rhys factor is 18. That makes the band 0.84 eV wide at half its height in the cold, and 0.88 eV at 300 K. The two states' parabolas cross 3.0 eV up, which is the classical barrier to capture without light. Any error in HSE06's gap passes into these energies. Stiff modes rule the phonons' mean energy, so the Huang–Rhys factor is a lower bound. In our tests in GaN, this method's emission peaks were 0.15 to 0.9 eV too low.", "At a charge of +3 at least one starting structure didn't settle, or rearranged the whole cell, and is left out. At a charge of 0 or above, the vacancy's holes can bond the anions around it in many ways. So further starting structures brought those anions together, or moved one towards the empty site. The most promising new structures, if any, were also relaxed in r²SCAN, and count where it finds them clearly lower. A still lower one isn't ruled out.", "With the Fermi level at the valence-band top, Si on Mg's site and a distant vacancy of Si together cost 1.0 eV less, so there this vacancy may turn into such a pair. By this method a hole also traps itself in the perfect crystal, by 0.83 eV, so no more than the rest of its depth binds it to the defect.", "These numbers aren't settled, and are only for information. Counted from the valence-band top, the runs put the level (+2/−1) at 1.15 eV.", "With the Fermi level at the valence-band top, the formation energy is 3.35 eV at a charge of +1 and 4.56 eV at 0. By these runs those charges are never stable.", "O₂ is taken as no richer than at 1000 K and 1 bar, and all else is at 0 K. With the Fermi level less than 4.55 eV below the conduction-band bottom its energy is below zero, so it would form until it had pushed the Fermi level back. No growth is in equilibrium with so unstable a crystal. Its own atoms' chemical potentials are on average 0.19 eV higher than those that are used, and one element's may be many times that, which would shift the formation energies, but not the levels.", "The level (+3/+2) lies inside r²SCAN's own valence band, and would leave the gap if it moved with that edge to HSE06's. By this method, the last hole at a charge of +3 is bound hardly more deeply, if at all, than one that traps itself in the perfect crystal, which gains 0.83 eV with its self-interaction avoided. So it may belong or pass to the host, and that charge may not be stable. Only the nearest neighbours are listed, so longer bonds may be left out. HSE06 often makes so wide a gap too narrow, by a few tenths of an eV or, in the widest, by over 2 eV, so levels may lie further from one edge or both than is given, and one just inside the true gap may be missed. The edges' error also passes into the formation energies of charged states, and of those with a shallow or localised carrier.", "The remaining notes are on the crystal's structure and ground state.", "The crystal lies 201 meV per atom above another structure of this formula, a measured one (COD 1548551) in space group P2_1/c."]}, "run_times": {"this_property": ["Our DFT code, r²SCAN single point (20 atoms, 72 k-points): 11 s on 4 vCPUs (Intel Xeon).", "Our DFT code, HSE06 single point with band energies (20 atoms, 32 k-points, bands at 1 k-point): 34 s on 16 vCPUs (Intel Xeon).", "Our DFT code, r²SCAN single point with band energies (20 atoms, 108 k-points, bands at 4 k-points): 12 s on 4 vCPUs (Intel Xeon).", "Our DFT code, r²SCAN DFPT Γ-point phonons, permittivity and Born charges with their ground state (20 atoms, 72 k-points, further k-points of its own for the field's response): 28 s on 16 vCPUs (AMD EPYC).", "pydefect, finite-size charge corrections, 46 runs: 2 to 3 s each on 4 vCPUs, summing to 94 s.", "Its runs, timed or not, include those on the perfect crystal, and any on an element, but not those behind its hull of competing phases."]}}